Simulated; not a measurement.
{"material": "amorphous SiO₂/largely crystalline HfO₂ with an oxide layer of 50% Al and 50% Ta", "family": "dipole layers between amorphous silica and largely crystalline hafnia", "design": {"dopant": "Ta", "codopant": "Al", "share": 50}, "added_cations_1e14_per_cm2": {"Al": 3.63, "Ta": 3.63}, "method": "Learned potentials made this structure. NEP89 quenched the two films, and PET-MAD relaxed them, and then, with every mass set to 25 u, melted the middle of the stack at 5000 K, held it at 3200 K for 4.5 ps, cooled it to 1400 K in 9 ps and then to 100 K, and relaxed it. r²SCAN at 500 eV (PAW, Γ point, dipole correction) then relaxed it for up to 12 steps, towards 0.12 eV/Å. Atoms tagged 0 stayed where the potentials put them, and those tagged 2 moved as one body. The undoped stacks' and crystalline oxides' values were calculated beforehand in the DFT code, with the same PAW files. A threshold shift is the vacuum step of a blank, which is the same stack with a layer of HfO₂, less this stack's.", "check_against_measurements": "This method missed its check: for six elements, differences between mean shifts were 0.32 V off, where 0.25 was allowed and predicting no change gives 0.44. That supports a large change's direction, and not its size. The other quantities are unchecked. Measured with Al alone, in other stacks: +40 mV for each 10¹⁴/cm² (Suarez-Segovia et al., IEEE Electron Device Letters), and +0.12 V for 0.56 nm of its oxide (Zheng et al., IEEE Transactions on Electron Devices, 2022).", "limits": "There is no silicon channel, gate metal or fixed charge, and the layer was put at the interface by hand. The potentials have no explicit long-range electrostatics. PET-MAD's energies favour large dipoles more than r²SCAN's do, so it probably exaggerates differences between layers. The slab's free faces can set its gap. The melt's height is fixed by an assumed volume for each oxide, which the added thickness mostly repeats.", "note": "This is one small glass. Its step scatters from glass to glass by 0.6 to 1.2 V, depending on the layer, so only the mean of many is a prediction. A state's shares are as the DFT code divides it among the atoms, and another division would give other shares.", "zero_of_the_shifts": "The blank only adds HfO₂ to HfO₂, which should shift nothing, yet its vacuum step lies 0.26 ± 0.05 V from that of the stack with no layer, for an unknown cause. So the zero of these shifts is unsure by about that much, and those from the blank were mostly more negative than the measured ones.", "threshold_shift_of_all_cells_V": {"mean": 0.101, "standard_error": 0.066, "cells": 125, "mean_from_the_stack_with_no_layer": 0.368}, "r2SCAN": {"vacuum_step_hafnia_less_silica_eV": -1.025, "slab_gap_eV": 3.993, "highest_filled_state_shares": {"O": 0.94, "Si": 0.0, "Hf": 0.06, "Al": 0.0, "Ta": 0.0}, "lowest_empty_state_shares": {"O": 0.37, "Si": 0.0, "Hf": 0.05, "Al": 0.02, "Ta": 0.57}, "threshold_shift_V": 0.05, "largest_force_left_eV_per_angstrom": 0.055, "dopants": {"Al": {"effective_coordination_number": 4.13, "oxygen_bond_angstrom": 1.794, "share_of_its_oxygens_on_Si": 0.41, "share_of_its_oxygens_on_Hf": 0.53}, "Ta": {"effective_coordination_number": 4.97, "oxygen_bond_angstrom": 1.94, "share_of_its_oxygens_on_Si": 0.18, "share_of_its_oxygens_on_Hf": 0.59}}, "Si_O_Si_bridges": 42, "oxygens_on_one_Si": 11, "O_O_bonds": 0}, "structure_from_the_learned_potentials": {"cell_angstrom": [10.5, 10.5, 29.0], "elements": "O O O O O O Si O Si Si Si O O O O O Si Si Si O O O O O O Si Si Si O O O Si O O O O Si O O O O Si O O O O Si Si O O Si Si O O Si O O O O O Si Si Si Si O O O Si O O O Si O O Hf O O Hf O Hf O O O Hf O Hf O O O O Hf O Hf Hf Hf Hf O O O O O O Hf O O O Hf O Hf O O O O Hf O O Hf Hf O O O Hf O O Hf O Hf O O O Hf Hf O O O Hf Hf O O O O Hf O O O O Al O O Ta O Ta O Ta O Ta O O Al O O O O Al O O Al O", "tags": "101110011011010001010010011000100001011110010000100011110011111001010101211122122221221112212111211211222111121122221212211221122111221221112221111111111111111111111111", "positions_angstrom": [[7.795, 2.291, 10.064], [5.072, 6.774, 6.397], [5.912, 5.708, 9.645], [7.954, 4.412, 11.531], [0.817, 8.216, 11.865], [7.881, 7.636, 6.059], [1.552, 8.604, 6.402], [6.379, 8.243, 10.777], [4.265, 5.639, 9.671], [4.148, 9.952, 6.234], [7.44, 9.726, 10.858], [2.141, 5.802, 12.229], [2.979, 3.093, 6.304], [4.413, 1.37, 12.752], [3.766, 5.393, 8.126], [9.77, 1.144, 8.491], [4.413, 2.364, 6.535], [3.209, 7.044, 16.498], [8.202, 1.289, 8.895], [3.676, 4.477, 10.605], [1.189, 4.68, 7.886], [5.832, 3.13, 6.227], [0.694, 0.322, 12.221], [2.469, 7.542, 7.266], [9.342, 5.638, 5.338], [0.961, 6.649, 11.494], [4.685, 0.293, 11.613], [9.357, 4.074, 5.785], [6.7, 7.83, 8.251], [0.802, 9.751, 7.265], [1.111, 6.518, 9.858], [0.252, 5.694, 8.747], [4.373, 0.968, 5.687], [9.897, 6.681, 7.746], [2.63, 5.498, 5.803], [8.267, 6.739, 10.202], [3.447, 0.871, 8.688], [7.478, 5.654, 17.62], [0.506, 9.809, 9.817], [5.144, 6.92, 12.854], [10.057, 5.958, 11.941], [7.42, 2.819, 6.507], [1.883, 1.278, 8.505], [2.164, 3.02, 12.309], [0.444, 3.66, 5.697], [4.423, 2.023, 8.124], [1.805, 4.212, 6.429], [0.62, 0.262, 8.505], [7.87, 2.124, 12.81], [3.784, 10.035, 7.827], [9.432, 7.019, 6.206], [6.34, 7.835, 6.673], [6.322, 0.141, 11.55], [9.731, 4.775, 9.589], [6.821, 7.034, 9.625], [4.012, 7.12, 10.389], [8.34, 2.939, 5.099], [7.462, 1.465, 7.44], [4.197, 9.271, 11.982], [3.917, 0.65, 10.228], [2.99, 4.387, 12.104], [8.986, 5.433, 10.863], [4.814, 7.844, 11.621], [3.541, 6.37, 6.852], [8.438, 3.956, 7.183], [7.684, 10.286, 9.369], [2.795, 9.296, 5.529], [8.421, 2.841, 11.477], [5.598, 9.187, 6.109], [8.903, 9.47, 11.505], [0.24, 7.899, 5.663], [0.104, 9.61, 11.384], [7.66, 3.11, 21.883], [5.358, 2.841, 15.396], [2.303, 6.478, 19.75], [5.778, 3.027, 18.08], [7.659, 10.111, 21.883], [3.821, 1.356, 22.38], [8.079, 3.417, 15.259], [1.156, 6.605, 23.475], [7.704, 1.358, 23.84], [10.188, 6.607, 22.081], [10.187, 3.107, 22.083], [7.175, 3.314, 19.769], [2.451, 4.856, 23.851], [1.156, 3.105, 23.476], [8.521, 7.597, 16.013], [8.311, 3.33, 18.035], [8.788, 1.247, 20.014], [7.703, 4.858, 23.838], [6.411, 3.105, 23.47], [3.732, 8.323, 19.967], [9.073, 4.856, 22.368], [1.953, 3.205, 19.852], [1.591, 3.365, 16.683], [7.417, 10.25, 19.752], [0.01, 1.356, 23.896], [8.807, 4.765, 20.217], [8.676, 8.514, 20.314], [5.264, 1.355, 23.901], [4.66, 7.612, 17.104], [5.654, 10.157, 18.655], [1.157, 10.105, 23.476], [0.009, 4.857, 23.897], [2.41, 6.609, 21.894], [0.91, 5.072, 19.645], [6.76, 3.963, 16.573], [6.235, 1.507, 20.059], [4.633, 1.453, 18.667], [10.186, 10.106, 22.084], [0.588, 9.896, 18.24], [3.522, 1.377, 20.287], [4.934, 10.106, 22.088], [6.41, 6.605, 23.469], [2.451, 1.359, 23.852], [5.263, 8.355, 23.901], [1.82, 10.193, 16.347], [9.074, 1.356, 22.368], [6.287, 5.04, 20.005], [2.408, 3.11, 21.892], [7.661, 6.61, 21.883], [7.639, 6.487, 19.769], [2.992, 2.921, 18.141], [2.451, 8.358, 23.849], [3.823, 8.356, 22.378], [9.472, 6.867, 18.62], [9.774, 4.882, 18.245], [5.263, 4.856, 23.901], [7.703, 8.357, 23.837], [1.014, 1.255, 19.912], [2.077, 10.072, 19.749], [9.997, 1.236, 18.264], [0.009, 8.355, 23.898], [4.934, 3.106, 22.088], [0.316, 3.091, 18.526], [6.41, 10.105, 23.47], [9.074, 8.356, 22.367], [8.668, 9.753, 18.144], [3.173, 10.402, 18.045], [6.517, 7.799, 18.701], [4.935, 6.605, 22.086], [3.821, 4.855, 22.379], [2.408, 10.112, 21.893], [3.367, 4.815, 20.31], [4.209, 4.33, 13.221], [6.115, 5.795, 15.415], [4.765, 5.782, 14.15], [3.476, 6.127, 15.234], [0.262, 4.792, 16.561], [3.923, 2.291, 14.386], [0.892, 1.522, 16.688], [8.617, 9.612, 15.987], [3.214, 0.788, 15.248], [6.77, 7.269, 16.614], [2.588, 6.292, 17.79], [8.715, 1.812, 14.53], [10.45, 2.145, 14.075], [10.469, 9.586, 15.687], [9.995, 8.513, 18.996], [2.551, 3.389, 15.0], [6.642, 9.116, 16.247], [10.005, 2.718, 11.389], [8.17, 10.437, 14.35], [4.87, 8.583, 18.594], [8.784, 1.114, 16.466], [1.06, 8.219, 19.92], [0.694, 2.056, 12.446], [2.369, 8.344, 16.121]]}, "structure_after_r2SCAN": {"cell_angstrom": [10.5, 10.5, 29.0], "elements": "O O O O O O Si O Si Si Si O O O O O Si Si Si O O O O O O Si Si Si O O O Si O O O O Si O O O O Si O O O O Si Si O O Si Si O O Si O O O O O Si Si Si Si O O O Si O O O Si O O Hf O O Hf O Hf O O O Hf O Hf O O O O Hf O Hf Hf Hf Hf O O O O O O Hf O O O Hf O Hf O O O O Hf O O Hf Hf O O O Hf O O Hf O Hf O O O Hf Hf O O O Hf Hf O O O O Hf O O O O Al O O Ta O Ta O Ta O Ta O O Al O O O O Al O O Al O", "tags": "101110011011010001010010011000100001011110010000100011110011111001010101211122122221221112212111211211222111121122221212211221122111221221112221111111111111111111111111", "positions_angstrom": [[7.728, 2.359, 9.967], [5.072, 6.774, 6.397], [5.872, 5.731, 9.681], [7.876, 4.482, 11.454], [0.772, 8.258, 11.865], [7.881, 7.636, 6.059], [1.552, 8.604, 6.402], [6.322, 8.258, 10.781], [4.226, 5.657, 9.676], [4.148, 9.952, 6.234], [7.39, 9.751, 10.882], [2.064, 5.827, 12.202], [2.979, 3.093, 6.304], [4.302, 1.401, 12.747], [3.766, 5.393, 8.126], [9.77, 1.144, 8.491], [4.413, 2.364, 6.535], [2.796, 7.202, 16.338], [8.202, 1.289, 8.895], [3.596, 4.494, 10.589], [1.189, 4.68, 7.886], [5.832, 3.13, 6.227], [0.588, 0.375, 12.242], [2.469, 7.542, 7.266], [9.342, 5.638, 5.338], [0.896, 6.698, 11.485], [4.625, 0.327, 11.626], [9.357, 4.074, 5.785], [6.7, 7.83, 8.251], [0.802, 9.751, 7.265], [1.082, 6.548, 9.852], [0.252, 5.694, 8.747], [4.373, 0.968, 5.687], [9.897, 6.681, 7.746], [2.63, 5.498, 5.803], [8.246, 6.792, 10.167], [3.447, 0.871, 8.688], [7.122, 5.776, 17.531], [0.479, 9.833, 9.83], [5.007, 6.946, 12.815], [9.997, 6.003, 11.922], [7.42, 2.819, 6.507], [1.883, 1.278, 8.505], [2.048, 3.032, 12.314], [0.444, 3.66, 5.697], [4.423, 2.023, 8.124], [1.805, 4.212, 6.429], [0.62, 0.262, 8.505], [7.671, 2.198, 12.67], [3.784, 10.035, 7.827], [9.432, 7.019, 6.206], [6.34, 7.835, 6.673], [6.257, 0.158, 11.547], [9.713, 4.798, 9.582], [6.781, 7.055, 9.638], [3.951, 7.156, 10.339], [8.34, 2.939, 5.099], [7.462, 1.465, 7.44], [4.123, 9.303, 11.958], [3.89, 0.676, 10.226], [2.874, 4.406, 12.067], [8.947, 5.482, 10.831], [4.731, 7.882, 11.583], [3.541, 6.37, 6.852], [8.438, 3.956, 7.183], [7.67, 10.306, 9.397], [2.795, 9.296, 5.529], [8.312, 2.908, 11.39], [5.598, 9.187, 6.109], [8.851, 9.481, 11.522], [0.24, 7.899, 5.663], [0.046, 9.647, 11.393], [7.189, 3.288, 21.746], [5.019, 2.802, 15.393], [1.872, 6.659, 19.603], [5.353, 3.228, 17.992], [7.188, 10.289, 21.746], [3.35, 1.534, 22.243], [7.686, 3.544, 15.089], [0.685, 6.784, 23.338], [7.233, 1.536, 23.703], [9.717, 6.786, 21.944], [9.716, 3.285, 21.946], [6.742, 3.487, 19.646], [1.98, 5.034, 23.714], [0.685, 3.284, 23.339], [8.108, 7.743, 15.964], [7.908, 3.445, 17.897], [8.335, 1.441, 19.893], [7.232, 5.036, 23.701], [5.94, 3.283, 23.333], [3.3, 8.509, 19.814], [8.602, 5.035, 22.23], [1.521, 3.401, 19.71], [1.185, 3.515, 16.533], [6.982, 10.444, 19.633], [-0.461, 1.534, 23.759], [8.37, 4.929, 20.067], [8.226, 8.696, 20.175], [4.793, 1.533, 23.764], [4.232, 7.788, 16.947], [5.249, 10.332, 18.506], [0.686, 10.283, 23.339], [-0.462, 5.035, 23.76], [1.939, 6.787, 21.757], [0.477, 5.272, 19.497], [6.404, 4.059, 16.478], [5.781, 1.679, 19.938], [4.208, 1.632, 18.539], [9.715, 10.284, 21.947], [0.152, 10.05, 18.115], [3.077, 1.535, 20.142], [4.463, 10.284, 21.951], [5.939, 6.783, 23.332], [1.98, 1.537, 23.715], [4.792, 8.533, 23.764], [1.365, 10.317, 16.212], [8.603, 1.534, 22.231], [5.856, 5.214, 19.894], [1.938, 3.288, 21.756], [7.19, 6.788, 21.746], [7.207, 6.645, 19.64], [2.565, 3.078, 18.011], [1.98, 8.536, 23.712], [3.352, 8.534, 22.241], [9.06, 7.048, 18.5], [9.352, 5.07, 18.087], [4.792, 5.034, 23.764], [7.232, 8.535, 23.7], [0.574, 1.428, 19.751], [1.647, 10.24, 19.611], [9.585, 1.438, 18.156], [-0.462, 8.533, 23.761], [4.464, 3.284, 21.951], [-0.099, 3.287, 18.388], [5.94, 10.283, 23.333], [8.603, 8.534, 22.23], [8.221, 9.927, 18.015], [2.765, 10.53, 17.902], [6.06, 7.939, 18.547], [4.464, 6.783, 21.949], [3.35, 5.034, 22.242], [1.938, 10.29, 21.756], [2.916, 4.991, 20.166], [4.053, 4.366, 13.208], [5.731, 5.872, 15.388], [4.458, 5.874, 14.098], [3.108, 6.301, 15.066], [-0.147, 4.942, 16.412], [3.61, 2.351, 14.311], [0.492, 1.668, 16.592], [8.175, 9.764, 15.893], [2.754, 0.876, 15.074], [6.354, 7.402, 16.542], [2.167, 6.462, 17.635], [8.41, 1.951, 14.438], [10.173, 2.278, 14.024], [10.025, 9.73, 15.548], [9.563, 8.685, 18.879], [2.288, 3.529, 14.941], [6.211, 9.233, 16.071], [9.895, 2.743, 11.333], [7.762, 10.603, 14.252], [4.41, 8.793, 18.418], [8.385, 1.267, 16.351], [0.624, 8.395, 19.809], [0.526, 2.105, 12.461], [1.935, 8.484, 15.952]]}, "run_times": ["melt and quench of 2 cells with the learned potential PET-MAD, 64 runs (168 atoms): 2,241 to 5,120 s each on 4 vCPUs (AMD EPYC, Intel Xeon).", "r²SCAN relaxation, 128 runs (168 atoms): 85 to 1,260 s each on 16 vCPUs (AMD EPYC, Intel Xeon).", "HSE06 single point, 3 runs (168 atoms): 426 to 1,190 s each on 16 vCPUs (AMD EPYC, Intel Xeon)."]}